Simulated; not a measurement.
{"material": "amorphous Ge₁₄S₄₇Se₂₃Te₁₆", "nominal_atomic_percent": {"Ge": 14.0, "S": 47.0, "Se": 23.0, "Te": 16.0}, "how_its_cells_were_made": "A learned potential (a NEP) cooled 6 melts of about 100 atoms (starting temperature 1200 K) at 0.7 K/ps, under 0.3 GPa, and another, PET-MAD, annealed them. VASP, in r²SCAN+rVV10 without spin, then relaxed each glass's atoms and volume at 0 K. The melts were cooled under a load, which was chosen to bring six trial glasses near their measured densities. So fast a quench leaves more disorder than a real glass has, and the composition may really crystallise or unmix.", "cell": "Number 3 of 6. One cell's values scatter about the glass's.", "atoms_in_the_cell": {"Ge": 14, "S": 47, "Se": 23, "Te": 16}, "structure": {"method": "A learned potential's quench, last relaxed in r²SCAN+rVV10 by our DFT code.", "cubic_cell_side_angstrom": 14.257, "positions_angstrom": {"Ge": [[14.1, 2.4, 8.23], [1.15, 1.5, 11.24], [8.95, 4.66, 12.5], [11.23, 9.74, 4.39], [8.01, 9.48, 3.26], [6.9, 5.42, 5.54], [5.97, 6.29, 13.08], [6.97, 12.93, 6.42], [7.1, 10.15, 7.58], [5.94, 3.17, 11.56], [10.09, 1.42, 13.51], [0.93, 12.08, 11.56], [6.42, 9.17, 10.81], [0.07, 0.25, 5.68]], "S": [[9.3, 10.81, 4.54], [13.73, 4.31, 7.12], [4.98, 7.51, 0.43], [12.05, 2.21, 0.04], [11.17, 13.22, 1.04], [2.05, 2.24, 8.09], [11.43, 9.43, 7.56], [11.12, 4.96, 12.08], [8.27, 12.01, 8.02], [5.37, 9.89, 8.96], [10.89, 0.8, 11.51], [3.64, 4.62, 4.74], [1.89, 10.95, 13.26], [9.38, 8.01, 2.32], [5.54, 2.05, 3.69], [11.94, 7.49, 7.1], [4.36, 0.1, 12.39], [11.72, 4.24, 6.72], [12.1, 8.64, 12.18], [7.23, 10.82, 1.64], [8.14, 6.52, 13.46], [2.39, 11.72, 9.86], [14.09, 8.35, 12.57], [12.45, 10.19, 2.58], [6.75, 6.64, 7.42], [2.28, 2.96, 12.54], [10.71, 4.19, 2.45], [4.08, 0.36, 0.13], [6.18, 10.92, 5.67], [6.26, 8.36, 4.18], [0.8, 14.05, 12.64], [6.62, 6.43, 3.55], [9.32, 13.96, 0.51], [8.54, 2.96, 13.92], [4.18, 3.32, 2.99], [11.79, 2.48, 2.07], [1.81, 13.39, 6.35], [4.34, 3.48, 10.01], [13.01, 0.6, 7.47], [5.34, 4.17, 13.46], [8.59, 3.94, 5.46], [12.99, 13.56, 4.12], [2.23, 0.7, 9.44], [2.82, 4.33, 11.11], [12.39, 10.6, 6.14], [0.06, 13.37, 2.57], [5.03, 4.17, 6.09]], "Se": [[5.35, 7.04, 10.9], [6.01, 10.5, 12.7], [13.53, 2.71, 10.48], [0.48, 2.33, 4.56], [0.63, 7.51, 3.19], [6.37, 0.82, 11.82], [11.91, 11.85, 13.68], [11.05, 7.91, 13.95], [9.41, 13.95, 10.29], [1.77, 11.04, 4.21], [0.21, 6.18, 12.33], [2.98, 7.53, 13.73], [3.29, 8.1, 6.33], [13.19, 11.51, 10.54], [8.79, 9.4, 10.64], [10.6, 4.15, 8.63], [0.65, 8.32, 8.96], [8.05, 14.16, 4.7], [5.26, 0.07, 7.26], [3.91, 12.61, 1.13], [8.4, 8.13, 7.55], [7.85, 4.12, 10.49], [3.05, 9.34, 12.17]], "Te": [[1.64, 1.14, 2.67], [2.5, 9.25, 2.68], [10.17, 0.41, 6.07], [0.77, 7.65, 6.48], [10.56, 10.12, 0.95], [3.01, 10.62, 6.52], [8.56, 11.09, 12.61], [10.84, 7.23, 4.81], [11.12, 6.29, 10.04], [3.97, 0.4, 5.03], [5.77, 12.45, 2.81], [13.75, 5.12, 0.28], [8.47, 3.36, 3.11], [1.53, 5.41, 2.05], [8.91, 1.32, 8.34], [0.64, 10.83, 8.43]]}}, "density": {"method": "The volume that VASP's r²SCAN+rVV10 gave after the learned potential's quench.", "known_error": "It was about 4% under the measured density in 32 chalcogenide glasses and films.", "g_per_cm3": 3.66}, "thermal_conductivity": {"method": "Calculated by the harmonic theory of Allen and Feldman, in r²SCAN+rVV10 without spin, by our plane-wave PAW DFT code. That relaxed the cell's atoms again at its volume, to 0.003 eV/Å, and found its force constants by perturbation theory, at 300 eV and Γ. They were interpolated to 4×4×4 wavevectors, with the long-ranged forces of the Born charges. A mode's diffusivity sums its couplings to the others by the heat flux, and we gave that sum's delta function a Gaussian's standard deviation of 0.49 meV, which is four spacings of the lower half of the modes. The modes have Bose–Einstein statistics, and the structure is frozen at every temperature. Anharmonicity, the long free paths of sound waves, any electrons' heat and a film's interfaces are left out.", "known_error": "It usually reads low, and it failed its check on changes. For about 35 chalcogenide glasses and films at room temperature, it gave a median of about 0.75 of the measured value, and 0.6 to 1.15 for eight in ten. Most bulk selenides read about 0.7, as did Ge₂Sb₂Te₅, the best-measured film, while one laboratory's films and two Te-rich glasses mostly read high. It followed the changes among bulk Ge–Ga–Se glasses, but among like tellurides it did worse than assuming none. Other temperatures are unchecked, and many such glasses soften or crystallise below 600 K.", "at_300_k_w_per_m_k": 0.136, "along_x_y_and_z_at_300_k_w_per_m_k": [0.133, 0.15, 0.126], "by_temperature_w_per_m_k": {"100 K": 0.122, "150 K": 0.129, "200 K": 0.133, "250 K": 0.135, "300 K": 0.136, "400 K": 0.138, "500 K": 0.138, "600 K": 0.139}}, "dielectric_response": {"method": "Perturbation theory in r²SCAN+rVV10 by our DFT code, on one shifted k-point, with the ions' part from the harmonic modes at Γ. One soft mode can dominate that part in a cell.", "known_error": "These weren't checked against measurements, and defect levels in a quenched cell's gap can inflate them. In 99 chalcogenide cells the electronic constant was a median 6% above that of a method in VASP, and the static one 9%.", "electronic_dielectric_constant": 6.87, "static_dielectric_constant": 10.4, "mean_born_charges_e": {"Ge": 2.54, "S": -0.94, "Se": -0.45, "Te": 1.17}}, "run_times": ["r²SCAN+rVV10 relaxation, perturbation theory with a field and Allen–Feldman sums in our DFT code (100 atoms): 794 s on 16 vCPUs (AMD EPYC)."]}